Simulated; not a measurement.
{"formula": "Er3Cu4Sn4", "space_group": "Immm", "property": "Mössbauer parameters", "of": {"nucleus": "119Sn"}, "method": {"name": "r²SCAN", "program": "our DFT code", "known_error": "In our tests its isomer shifts missed 27 measured ones by 0.12 mm/s on average, and its splittings were typically a quarter off, and too large for tin(II)."}, "notes": ["The parameters are for atoms at rest. Velocities are for the γ ray of 23.87 keV. The splitting has the sign of eQVzz, for the excited level's tabulated quadrupole moment Q of −132 mb (Stone, IAEA, INDC(NDS)-0833, 2021). A site's number counts its element's sites in the structure's order.", "The isomer shift is against CaSnO₃ or SnO₂, from the density at the nucleus by a straight line that is fitted to the measured shifts of 27 sites. How well it ranks similar crystals hasn't been tested. Any hyperfine field from the 4f moments of Er is left out.", "Spin–orbit coupling is left out, which can move the gradients at and beside Sn. In our tests it moved some heavy elements' by next to nothing, and Bi's in Bi₂Se₃ by over half.", "The remaining notes are on the crystal's structure and ground state.", "Er is calculated as trivalent, with its 4f electrons held in the core, so their moment and levels are left out. Its PAW file is pslibrary's, regenerated with an added f projector that was set by agreement with VASP.", "r²SCAN puts grey tin, the reference for Sn, about 0.1 eV per atom too far below white tin, the metal (against the real difference in Mehl et al., arXiv:2010.07168). So a metal's formation energy can be about 0.1 eV too high for each Sn atom, as our fit to measured intermetallics also finds, with a wide scatter. That changes its energy above the hull only where elemental Sn is a competing phase.", "The ground state's values with spin–orbit coupling are our DFT code's without it, plus the changes that VASP finds in r²SCAN, since our DFT code can't add it with our PAW files that hold 4f electrons in the core."], "values": {"sites": {"Sn1": {"isomer_shift_mm_per_s": 1.75, "quadrupole_splitting_mm_per_s": -0.91, "Vzz_1e21_V_per_m2": 10.7, "asymmetry": 0.4, "Vzz_axis": "along b (towards a neighbouring Sn)"}, "Sn2": {"isomer_shift_mm_per_s": 1.56, "quadrupole_splitting_mm_per_s": -0.95, "Vzz_1e21_V_per_m2": 10.9, "asymmetry": 0.55, "Vzz_axis": "along b"}}, "mean_isomer_shift_mm_per_s": 1.65}, "structure": {"cell": {"a": 4.412, "b": 6.894, "c": 14.533}, "sites": [["Er", "2a", 0, 0, 0], ["Er", "4j", 0.5, 0, 0.3686], ["Cu", "8l", 0, 0.3119, 0.3288], ["Sn", "4h", 0, 0.2032, 0.5], ["Sn", "4i", 0, 0, 0.2162]], "relaxed_in": "r²SCAN", "starting_structure": "a calculated one from the Materials Project"}, "ground_state": {"method": "r²SCAN", "program": "our DFT code", "energy_above_hull_meV_per_atom": 18, "magnetic_order_without_4f_moments": "none"}, "notes_on_the_results": {"notes": ["By Löwdin's projections, Sn1's valence shell holds 1.33 s and 3.22 p electrons, of which the p orbital along the axis of Vzz holds 0.93 electrons, and the two across it 1.15 each on average; Sn2's valence shell holds 1.40 s and 3.46 p electrons, of which the p orbital along the axis of Vzz holds 1.09 electrons, and the two across it 1.19 each on average. These counts move charge from anions to cations, so they compare only between sites with like neighbours, and to about 0.03 electron. In our tests such counts followed large changes of a gradient, but not always those of about 10%. In a few test crystals an s electron was worth about +3.6 mm/s of shift, and a p electron −0.4."]}, "run_times": {"this_property": ["Our DFT code, r²SCAN single point with electric field gradients (11 atoms, 960 k-points): 27 s on 16 vCPUs (AMD EPYC).", "Our DFT code, r²SCAN single point with electric field gradients (11 atoms, 432 k-points): 40 s on 4 vCPUs (AMD EPYC).", "Our DFT code, r²SCAN single point (11 atoms, 432 k-points): 48 s on 4 vCPUs (AMD EPYC).", "Together these used 13 vCPU-minutes."]}}